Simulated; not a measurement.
{"formula": "Sr2Au4Ga3Si", "space_group": "P-4m2", "property": "orbital make-up of the electronic states", "method": {"name": "r²SCAN, with Löwdin's projections of the states", "program": "our DFT code", "known_error": "In our tests on 61 crystals, our DFT code and VASP agreed within 0.05 eV on a centre and 1 point on a share nine times in ten, but another choice of orbitals often changes a share by 10 to 60% of itself, and typically moves a centre by 0.1 eV, or by 0.3 for an early metal's d and 0.7 for a metal's p."}, "notes": ["Our DFT code projects the states on free atoms' orbitals, made orthogonal by Löwdin's method, and our own script averages over energy, so counts and shares are approximate.", "A shell's centre is the mean energy of the middle 80% of its filled states, over all its element's atoms, and its marks are the means around their 10% and 90% points. Its count includes its share of the bonds, so a formally empty shell has one too.", "Energies are from the Fermi level, and states are counted down to −12 eV, or −17 for Ga 4s, Ga 4p and Si 3p. A shell may have gaps between its marks, so its centre is a mean and needn't be a level. Weight in a distant band can pull a mark far out, and the centre too.", "Densities of states are of both spins, and are converged to about 5%, except beside narrow peaks and in dips. Those at the Fermi level are averaged over about 0.1 eV, so beside a steep edge they take in its tail.", "The rest of the states lies in shells that aren't named, such as most elements' outer s, or in no orbital, as between the atoms. Most metals' empty p shells aren't projected on, so their neighbours' counts and shares take in part of that weight.", "The empty d shell of Sr is projected on for the shares, and not for the counts.", "The d shell of Sr is wide enough to take in part of the neighbours' states, so its weight at the Fermi level can be too high.", "These states are calculated without spin–orbit coupling, which would split Au 5d."], "structure": {"cell": {"a": 4.496, "c": 10.412}, "sites": [["Sr", "2g", 0, 0.5, 0.2531], ["Au", "1a", 0, 0, 0], ["Au", "1b", 0.5, 0.5, 0], ["Au", "2g", 0, 0.5, 0.6229], ["Ga", "1c", 0.5, 0.5, 0.5], ["Ga", "2g", 0, 0.5, 0.8724], ["Si", "1d", 0, 0, 0.5]], "relaxed_in": "r²SCAN", "starting_structure": "a calculated one from the Alexandria database"}, "values": {"filled_shells": {"Au 5d": {"electrons_per_atom": 9.6, "centre_eV": -5.24, "lower_mark_eV": -6.5, "upper_mark_eV": -3.8}, "Ga 4s": {"electrons_per_atom": 1.5, "centre_eV": -6.42, "lower_mark_eV": -9.0, "upper_mark_eV": -1.5}, "Ga 4p": {"electrons_per_atom": 2.5, "centre_eV": -3.09, "lower_mark_eV": -6.8, "upper_mark_eV": -0.4}, "Si 3p": {"electrons_per_atom": 3.1, "centre_eV": -3.37, "lower_mark_eV": -7.0, "upper_mark_eV": -0.7}}, "states_at_the_fermi_level_per_eV_per_atom": 0.38, "mean_states_per_eV_per_atom_in_ranges_from_the_fermi_level": {"−1.5 to 0 eV": 0.39, "−0.3 to 0 eV": 0.36, "0 to 0.3 eV": 0.42, "0 to 1.5 eV": 0.36}, "shares_at_the_fermi_level_percent": {"Ga 4p": 41, "Sr 4d": 22, "Au 5d": 11, "Si 3p": 8, "Ga 4s": 5, "the rest": 11}, "states_at_the_fermi_level_per_eV_per_atom_of_its_element": {"Sr 4d": 0.43, "Au 5d": 0.1, "Ga 4s": 0.069, "Ga 4p": 0.53, "Si 3p": 0.32}}, "ground_state": {"method": "r²SCAN", "program": "our DFT code", "energy_above_hull_meV_per_atom": 19, "magnetic_order": "none"}, "notes_on_the_results": {"notes": ["Within 1.5 eV of the Fermi level the density of states, per eV and atom and averaged over about 0.1 eV, is highest (0.47) at −0.55 eV. Within 1.5 eV of the Fermi level it is lowest (0.24) at the upper end of that range."]}, "run_times": {"this_property": ["Our DFT code, r²SCAN single point with density of states, 2 runs (10 atoms, 256 k-points, 1,575-point k-mesh for the density of states): 34 to 36 s each on 16 vCPUs (AMD EPYC).", "Of these, the runs added for the analysis of the shells (methods run: r²SCAN) used 9.1 vCPU-minutes.", "Of these, the runs added for the analysis of the Fermi level (methods run: r²SCAN) used 9.6 vCPU-minutes.", "A calculation may also rest on runs that weren't added for it."]}}